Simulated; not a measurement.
{"formula": "CaCuN", "space_group": "P4_2/mmc", "property": "lattice thermal conductivity", "of": {"temperature_K": 600}, "method": {"name": "the phonons' Boltzmann equation with three-phonon, four-phonon and isotope scattering, and wave-like tunnelling between branches, on forces from r²SCAN", "program": "The DFT code, phono3py 4.13 and FourPhonon 1.3, with our own scripts for the force constants", "known_error": "In our test of r²SCAN near 300 K on 44 crystals that are bonded in three dimensions, it lay typically 13% above single crystals' measured values and 50% above polycrystals', and one in ten was off by a factor of 2."}, "notes": ["The crystal is taken as perfectly ordered, and any mixing of its elements on one kind of site, as in a solid solution, would usually lower the conductivity, and greatly if their masses differ widely.", "The conductivity is a mean over directions, for the perfect lattice as it is at 0 K, whether or not that survives to this temperature.", "The force constants were fitted to the forces in 108 randomly displaced supercells, with Born charges found by perturbation theory with r²SCAN.", "The strongest bonds set the cubic forces' share, which says little of a loosely held atom.", "The carriers' medians are weighted by the heat that each mode carries, and that of the free path needn't be the product of the other two. These medians follow whichever modes still carry the heat, so more scattering can raise them.", "The carriers' speed along a direction is only its part that way, and the figures that name no direction are of the mean.", "Branches are counted from the lowest at each wavevector.", "The phonons' mesh has 2,025 wavevectors, and a listed mode's share of the heat is that of all its equivalent wavevectors together. The modes nearest Γ also stand for the longer waves that the mesh misses, so their shares, and those of the lowest frequencies, depend on the mesh. The four-phonon rates are sampled at random, so the lifetime and share of a mode that is scattered mostly that way can be far off.", "Tunnelling between branches is in the conductivity, and is left out of the shares of the heat and of the medians.", "Wavevectors q are in the reciprocal axes of the conventional cell."], "caution": "The crystal's structure or ground state is in some doubt; see the notes after the results.", "values": {"conductivity_W_per_m_K": 5.0, "conductivity_by_axis_W_per_m_K": {"a": 6.2, "b": 6.2, "c": 2.6}, "isotopically_pure_conductivity_W_per_m_K": 5.1, "conductivity_in_100_nm_grains_W_per_m_K": 4.4, "conductivity_by_axis_within_one_100_nm_grain_W_per_m_K": {"a": 5.6, "b": 5.6, "c": 2.1}, "frequency_below_which_heat_is_carried_in_100_nm_grains_cm-1": {"50%": 129, "90%": 244}, "percent_of_heat_by_the_lowest_three_branches_in_100_nm_grains": 40, "lattice_thermal_diffusivity_mm2_per_s": 1.9, "isochoric_heat_capacity_MJ_per_m3_K": 2.6, "heat_carriers": {"median_free_path_nm": 5.4, "median_speed_km_per_s": 3.0, "median_lifetime_ps": 1.9, "percent_of_heat_capacity_that_carries_half_the_heat": 6.4}, "heat_carriers_along_the_best_direction": {"median_speed_km_per_s": 2.7, "median_lifetime_ps": 1.9, "percent_of_heat_capacity_that_carries_half_the_heat": 3.4}, "heat_carriers_along_the_worst_direction": {"median_speed_km_per_s": 2.1, "median_lifetime_ps": 3.9, "percent_of_heat_capacity_that_carries_half_the_heat": 1.1}, "frequency_below_which_heat_is_carried_cm-1": {"50%": 123, "90%": 238}, "percent_of_heat_by_frequency_cm-1": {"0 to 50": 14, "50 to 100": 23, "100 to 150": 27, "150 to 200": 16, "200 to 250": 12, "250 to 300": 4, "over 300": 4}, "percent_of_heat_by_branch": {"1": 16, "2": 14, "3": 16, "4": 8, "5": 12, "6": 7, "7 to 18": 28}, "modes_that_carry_the_most_heat": [{"branch": 3, "at": "q = (1/15, 0, 1/9)", "equivalent_wavevectors": 8, "frequency_cm-1": 51, "speed_km_per_s": 6.0, "lifetime_ps": 8.6, "percent_of_heat": 1.9}, {"branch": 3, "at": "q = (1/15, 0, 0)", "equivalent_wavevectors": 4, "frequency_cm-1": 45, "speed_km_per_s": 6.8, "lifetime_ps": 11, "percent_of_heat": 1.8}, {"branch": 1, "at": "q = (1/15, 0, 0)", "equivalent_wavevectors": 4, "frequency_cm-1": 17, "speed_km_per_s": 2.9, "lifetime_ps": 54, "percent_of_heat": 1.7}, {"branch": 3, "at": "q = (0, 0, 1/9)", "equivalent_wavevectors": 2, "frequency_cm-1": 31, "speed_km_per_s": 5.4, "lifetime_ps": 31, "percent_of_heat": 1.5}, {"branch": 3, "at": "q = (1/15, 1/15, 0)", "equivalent_wavevectors": 4, "frequency_cm-1": 56, "speed_km_per_s": 6.0, "lifetime_ps": 12, "percent_of_heat": 1.4}, {"branch": 2, "at": "q = (1/15, 0, 1/9)", "equivalent_wavevectors": 8, "frequency_cm-1": 31, "speed_km_per_s": 3.6, "lifetime_ps": 17, "percent_of_heat": 1.4}, {"branch": 3, "at": "q = (1/15, 1/15, 1/9)", "equivalent_wavevectors": 8, "frequency_cm-1": 61, "speed_km_per_s": 5.5, "lifetime_ps": 7.9, "percent_of_heat": 1.3}, {"branch": 1, "at": "q = (1/15, 0, 1/9)", "equivalent_wavevectors": 8, "frequency_cm-1": 24, "speed_km_per_s": 2.9, "lifetime_ps": 19, "percent_of_heat": 1.0}], "heat_capacity_weighted_anharmonic_linewidth_percent_of_frequency": 4.0, "that_linewidth_without_four_phonon_scattering_percent": 1.7, "cubic_forces_at_classical_thermal_displacements_percent_of_harmonic": 25, "four_phonon_percent_of_heat_carrying_phonons_scattering": 30, "tunnelling_percent_of_conductivity": 8}, "structure": {"cell": {"a": 3.667, "c": 6.755}, "sites": [["Ca", "2e", 0, 0, 0.25], ["Cu", "2b", 0.5, 0.5, 0], ["N", "2c", 0, 0.5, 0]], "relaxed_in": "r²SCAN", "starting_structure": "a calculated one from the Alexandria database"}, "ground_state": {"method": "r²SCAN", "program": "dft", "energy_above_hull_meV_per_atom": 0, "magnetic_order": "none"}, "notes_on_the_results": {"notes": ["The conductivity would be 114% higher without four-phonon scattering, and 2% lower in the relaxation-time approximation. The rise without four-phonon scattering is more than those collisions' share suggests, partly since it rests on modes with little other scattering, which are sampled coarsely.", "Our own correction for the longest sound waves, which phono3py's mesh samples poorly, gives 5% of the conductivity.", "The grains' walls are taken to scatter every phonon. The conductivity in grains includes 0.39 W/(m K) of tunnelling, which was calculated again with the walls' scattering added to the modes' widths. The values by axis within one grain include tunnelling.", "Tunnelling isn't calculated again for the mean values without four-phonon scattering and with one isotope of each element, but is held at 0.39 W/(m K).", "By the fitted force constants, the lowest optical mode at Γ is 77 cm⁻¹, moving the atoms mostly along c, with 99% of its kinetic energy on Cu; and the lowest mode of the waves that double the cell, at Z, is 68 cm⁻¹, moving the atoms mostly perpendicular to c, with 58% of its kinetic energy on Cu and 34% on Ca. A mode can be low because its atoms are heavy, so these shares needn't show which atom is held most loosely.", "A separate calculation of its harmonic spectrum, by frozen waves, found no imaginary mode at its own wavevectors.", "The remaining notes are on the crystal's structure and ground state.", "In r²SCAN, a gap as narrow as this crystal's is often half the real one, or less."]}, "run_times": {"this_property": ["Drawing of randomly displaced supercells: 1 s on 4 vCPUs (AMD EPYC).", "r²SCAN single point, 100 runs: from 11 s (18 atoms, 24 k-points) to 29 s (30 atoms, 20 k-points) on 4 vCPUs (AMD EPYC), summing to 33 min.", "r²SCAN single point, 12 runs (30 atoms): from 7 s (24 k-points) to 19 s (56 k-points) on 16 vCPUs (AMD EPYC), summing to 2.6 min.", "r²SCAN DFPT permittivity and Born charges with their ground state (6 atoms, 392 k-points, 1,280-point k-mesh for the density and further k-points of its own for the field's response): 42 s on 4 vCPUs (AMD EPYC 9R45).", "phono3py and FourPhonon, phonon Boltzmann transport with three-phonon scattering and randomly sampled four-phonon processes, after a fit of force constants to given forces (6 atoms, 2,025 three-phonon q-points): 6.2 min on 16 vCPUs (AMD EPYC).", "Together these used 4.6 vCPU-hours."]}}